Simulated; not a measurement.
{"formula": "Ba2ZrWO6", "space_group": "I4/mmm", "property": "lattice thermal conductivity", "of": {"temperature_K": 300}, "method": {"name": "harmonic phonons by finite displacements in r²SCAN+U", "program": "Our DFT code for the forces and phonopy 4.13 for the interpolation, with our own scripts for the force constants and sums", "known_error": "In our tests of r²SCAN, 11 of 136 crystals with a measured structure had an imaginary mode, and in 7 crystals whose lowest mode was at 20i to 73i cm⁻¹, VASP's lay within 9 cm⁻¹ of it."}, "notes": ["Its magnetic state has less symmetry than its space group, as has any distortion that comes with it, which can split modes, and where it makes two kinds of one named point, the softer is listed.", "Wavevectors q are in the reciprocal axes of the conventional cell.", "The values leave out spin–orbit coupling.", "The remaining notes are on the crystal's structure and ground state.", "The gap in r²SCAN+U may be too narrow, but a U on Mo or W can also open a gap in a crystal that is really a metal.", "The magnetic orders were compared without spin–orbit coupling, which is strong on W, and can change which is lowest.", "r²SCAN+U can choose the wrong magnetic order, or give one to a crystal that really has none."], "caution": "Some of these results are doubtful; see the notes after them.", "structure": {"cell": {"a": 5.829, "c": 8.402}, "sites": [["Ba", "4d", 0, 0.5, 0.25], ["Zr", "2a", 0, 0, 0], ["W", "2b", 0, 0, 0.5], ["O", "4e", 0, 0, 0.249], ["O", "8h", 0.2551, 0.2551, 0]], "relaxed_in": "r²SCAN+U (U = 3 eV on W)", "starting_structure": "a calculated one from the Alexandria database"}, "values": {"conductivity_W_per_m_K": null}, "ground_state": {"method": "r²SCAN+U", "program": "our DFT code", "energy_above_hull_meV_per_atom": 32, "magnetic_order": "antiferromagnetic"}, "notes_on_the_results": {"notes": ["No conductivity was calculated, since the Boltzmann equation needs every phonon to be real.", "There are imaginary modes at 3 of the 6 wavevectors that were calculated. The lowest calculated mode is 57i cm⁻¹ at q = (1/2, 0, 1/2). It has 67% of its kinetic energy on Ba and 25% on O, and moves the atoms mostly perpendicular to c. O moves furthest. So the crystal would distort at 0 K, unless zero-point motion prevents it. Heat can make such a structure stable, which harmonic phonons can't show.", "The remaining notes are on the crystal's structure and ground state.", "The lowest calculated mixture of competing phases rests on the fitted energy of W, with which that metal's compounds are usually off by 0.1 eV for each of its atoms, and seldom by over 0.3. Alloys and other metal-rich compounds of W are left out in r²SCAN+U, and one of them might lower the mixture."]}, "run_times": {"this_property": ["Our DFT code, r²SCAN+U single point, 85 runs (spin-polarised): from 26 s (20 atoms, 192 k-points) to 4.1 min (40 atoms, 96 k-points) on 16 vCPUs (AMD EPYC), summing to 2.5 h.", "Our DFT code, PBEsol+U single point, 4 runs (20 atoms, spin-polarised): from 6 s (24 k-points, light settings) to 13 s (36 k-points) on 4 vCPUs (AMD EPYC), summing to 37 s.", "Our DFT code, PBEsol+U search for the lowest filling of the orbitals, 2 runs (20 atoms, 8 k-points, spin-polarised, light settings): 4 to 35 s each on 4 vCPUs (AMD EPYC).", "Our DFT code, PBEsol+U relaxation, 2 runs (20 atoms, spin-polarised): 17 s (36 k-points, 9 steps) and 19 s (150 k-points, 2 steps) on 16 vCPUs (AMD EPYC).", "Our DFT code, PBEsol+U single point with band energies, 2 runs (20 atoms, 150 k-points, spin-polarised): 22 s (bands at 97 k-points) and 22 s (bands at 39 k-points) on 16 vCPUs (AMD EPYC).", "Our DFT code, PBEsol+U DFPT permittivity and Born charges with their ground state (20 atoms, 90 k-points, further k-points of its own for the field's response, spin-polarised): 2.0 min on 16 vCPUs (AMD EPYC).", "phonopy, phonon spectrum and thermal properties from given force constants (10 atoms): 4 s on 4 vCPUs (AMD EPYC).", "phonopy, phonon density of states from given force constants (10 atoms): 2 s on 4 vCPUs (AMD EPYC).", "Together these used 41 vCPU-hours."]}}